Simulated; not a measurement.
{"material": "amorphous Mg₀.₇Hf₀.₃O₁.₃ on monolayer WS₂", "family": "amorphous insulators on monolayer channels", "design": {"channel": "WS2", "host": "Mg", "guest": "Hf", "share": 0.3, "nitrogen": 0}, "what": "one periodic stack of amorphous Mg₀.₇Hf₀.₃O₁.₃ and monolayer WS₂, with two interfaces", "formula": "Hf17Mg39W12H8O77S24", "method": "A stack is periodic, with one perfect trigonal prismatic sheet of 12 formula units between the two faces of a film of the insulator. The film was melted and quenched alone by the learned potential PET-MAD, with every mass set to 25 u, and four hydrogens on each face, which extra anions balance (two H₂O in an oxide). Restraints kept it within 21 Å, the anions apart, and each hydrogen on an anion near its face. That potential, with D3's dispersion, laid the sheet on the film and set the stack's height. Then r²SCAN+rVV10 relaxed its atoms for up to about eight steps at Γ, and r²SCAN at one other k-point lined up the sheet and the film's middle by the potentials at their atoms. The insulator's edges are medians over 6 cells of the glass alone, which PET-MAD quenched and r²SCAN relaxed. They are from PBE0 with 1/ε∞ of exact exchange, in one snapshot of PET-MAD's zero-point and 300 K vibrations. The sheet is cut from the 2H crystal, as r²SCAN+rVV10 relaxes that. Its edges are the free sheet's in HSE06, each moved as spin–orbit coupling moves r²SCAN's. The code is our DFT code, but for the crystal, the spin–orbit shifts and the glass's ε∞, which are VASP's.", "check_against_measurements": {"summary": "This method failed its check, against 20 barriers for holes by photoemission on MoS₂ and WS₂ of one or more layers. A change of insulator was 1.31 eV off (root mean square), where 0.5 was allowed and predicting no change gives 1.28. The values were 1.0 eV off, and the worst, one each of TiO₂ and ZnO, 2.5 eV. Three changes of channel on silica were 0.95 eV off, against 0.57. Six conduction edges by internal photoemission were from 0.4 eV too low to 1.4 eV too high. These figures are from before hydrogen was tethered to the anions in the melt. The channel's gap, which the barrier for electrons subtracts, is unchecked, as are the density, the permittivity and the bonds.", "properties": {}}, "caveats": ["The barriers rest on the dipoles of the film's faces, which the potential and the assumed amount of hydrogen set, and the standard errors leave that out. The potential feels no long-range field, and nothing keeps a film unpolarised. So a stack's barriers are for the film's middle, between faces whose own can differ by 2 eV. An insulator that is grown on a sheet may meet it quite differently, and its screening of the sheet's gap isn't included.", "A stack has a gap if r²SCAN gives it over 0.3 eV at its one k-point. The others are averaged in, and the mean is unsound if they are the majority.", "By our own rule, a cell is partly crystallised if its cations' strongest Bragg peak is over half a perfect crystal's. Glassy ones have 0.15 to 0.4 of it, and some lie between.", "The hybrid's gaps of these glasses can miss those of real films by about 2 eV either way. Silica's is 9.9 eV against a measured 8.9 (Afanas'ev and Stesmans, 2000).", "The quick quench leaves defects in some films, such as molecules of water, or silicon with under four anions."], "this_stack": {"electron_barrier_ev": 1.97, "hole_barrier_ev": 1.936, "r2scan_gap_at_one_k_point_ev": 1.576}, "mean_of_all_stacks": {"electron_barrier_ev": 2.588, "hole_barrier_ev": 1.318, "percent_with_a_gap": 100.0}, "partly_crystallised": false, "strongest_bragg_peak_of_the_cations": 0.328, "closest_pair_across_without_hydrogen": {"atoms": "S–O", "angstrom": 2.78}, "hydrogens_on_no_anion": 0, "oxygens_with_two_or_more_hydrogens": 0, "quench_ps": 14.4, "structure_from_learned_potential": {"lattice_angstrom": [[10.97, 0.0, 0.0], [-5.485, 9.5, 0.0], [0.0, 0.0, 24.762]], "sites_fractional": [["W", 0.1832, 0.6693, 0.0633], ["S", 0.8486, 0.3363, 0.0003], ["S", 0.8492, 0.3349, 0.126], ["W", 0.3496, 0.0023, 0.0637], ["S", 0.0157, 0.671, 0.0014], ["S", 0.0168, 0.6694, 0.127], ["W", 0.184, 0.1706, 0.0628], ["S", 0.8491, 0.835, 0.0001], ["S", 0.8477, 0.8369, 0.1266], ["W", 0.3487, 0.5022, 0.0624], ["S", 0.0157, 0.1688, 0.9995], ["S", 0.0172, 0.1691, 0.1244], ["W", 0.5155, 0.8357, 0.0626], ["S", 0.1818, 0.5029, 0.9992], ["S", 0.1821, 0.5015, 0.1258], ["W", 0.5151, 0.3349, 0.0635], ["S", 0.1816, 0.0019, 0.0019], ["S", 0.1836, 0.0043, 0.1267], ["W", 0.6824, 0.6693, 0.0636], ["S", 0.3505, 0.3359, 0.9995], ["S", 0.3492, 0.3369, 0.1261], ["W", 0.8484, 0.0021, 0.0627], ["S", 0.5167, 0.6686, 0.9995], ["S", 0.5149, 0.6691, 0.1258], ["W", 0.6817, 0.1685, 0.0631], ["S", 0.3485, 0.8363, 1.0], ["S", 0.35, 0.836, 0.1265], ["W", 0.8503, 0.5029, 0.0642], ["S", 0.515, 0.1687, 0.0001], ["S", 0.5161, 0.1694, 0.1266], ["W", 0.0151, 0.8362, 0.0644], ["S", 0.6844, 0.5018, 0.0019], ["S", 0.682, 0.5024, 0.1267], ["W", 0.0164, 0.3362, 0.0624], ["S", 0.6822, 0.0028, 0.9995], ["S", 0.6821, 0.0024, 0.1257], ["O", 0.8456, 0.8848, 0.4037], ["Hf", 0.1503, 0.054, 0.5538], ["O", 0.736, 0.0019, 0.6471], ["O", 0.7592, 0.4745, 0.8057], ["O", 0.1912, 0.592, 0.6525], ["Mg", 0.3971, 0.0774, 0.8355], ["O", 0.174, 0.2452, 0.5243], ["O", 0.5744, 0.885, 0.7519], ["Mg", 0.7213, 0.3337, 0.7374], ["O", 0.3525, 0.5051, 0.4969], ["Mg", 0.8598, 0.6553, 0.7593], ["O", 0.6027, 0.1848, 0.2572], ["O", 0.8046, 0.5252, 0.6938], ["Mg", 0.9111, 0.4212, 0.8237], ["O", 0.6547, 0.8463, 0.546], ["Mg", 0.2579, 0.8786, 0.5066], ["Mg", 0.2509, 0.2455, 0.3397], ["Mg", 0.141, 0.7849, 0.8519], ["O", 0.7815, 0.2306, 0.7906], ["O", 0.4687, 0.0138, 0.4826], ["O", 0.1486, 0.6832, 0.481], ["O", 0.0528, 0.3434, 0.8237], ["O", 0.6779, 0.6356, 0.4556], ["O", 0.5276, 0.6491, 0.3492], ["Mg", 0.8475, 0.6862, 0.4052], ["O", 0.7358, 0.028, 0.4459], ["O", 0.9553, 0.7579, 0.8338], ["O", 0.2461, 0.9722, 0.8843], ["O", 0.4972, 0.7009, 0.6624], ["O", 0.2303, 0.0388, 0.4843], ["Mg", 0.9689, 0.0779, 0.2695], ["Mg", 0.4123, 0.2624, 0.7333], ["Hf", 0.3758, 0.3781, 0.5503], ["Mg", 0.1984, 0.2137, 0.6569], ["O", 0.8801, 0.1693, 0.5604], ["Mg", 0.6174, 0.4631, 0.6623], ["O", 0.7725, 0.6539, 0.3266], ["O", 0.2591, 0.8966, 0.7828], ["Mg", 0.071, 0.3427, 0.5732], ["O", 0.9493, 0.942, 0.5215], ["Hf", 0.7763, 0.3412, 0.3897], ["O", 0.4002, 0.4933, 0.8404], ["O", 0.9398, 0.2786, 0.4164], ["Mg", 0.7576, 0.168, 0.2788], ["O", 0.6991, 0.6869, 0.7803], ["O", 0.7904, 0.9496, 0.8576], ["O", 0.3639, 0.9249, 0.6698], ["Mg", 0.7057, 0.8311, 0.4667], ["Mg", 0.539, 0.9041, 0.6744], ["Hf", 0.9792, 0.5147, 0.6703], ["Mg", 0.7258, 0.8055, 0.3352], ["Mg", 0.8513, 0.2069, 0.4869], ["O", 0.5837, 0.1199, 0.5851], ["Hf", 0.8406, 0.9774, 0.5812], ["Hf", 0.5643, 0.4805, 0.8124], ["O", 0.1951, 0.5195, 0.3955], ["Mg", 0.8352, 0.601, 0.8779], ["O", 0.6414, 0.5447, 0.8889], ["Mg", 0.1211, 0.674, 0.398], ["O", 0.8914, 0.1692, 0.2266], ["O", 0.9793, 0.8651, 0.7345], ["O", 0.3293, 0.1937, 0.5973], ["Mg", 0.0708, 0.4112, 0.3248], ["O", 0.8643, 0.608, 0.5435], ["Hf", 0.1625, 0.3558, 0.4442], ["Hf", 0.4873, 0.1901, 0.3133], ["O", 0.9724, 0.5418, 0.8866], ["O", 0.0591, 0.8239, 0.4045], ["Mg", 0.3535, 0.2043, 0.4369], ["Hf", 0.9751, 0.2676, 0.7482], ["Hf", 0.3091, 0.524, 0.6808], ["O", 0.6192, 0.3698, 0.3667], ["Mg", 0.9489, 0.7504, 0.5998], ["Mg", 0.0398, 0.9591, 0.4451], ["O", 0.8822, 0.053, 0.758], ["O", 0.8096, 0.7994, 0.6282], ["O", 0.222, 0.5639, 0.2831], ["Mg", 0.2407, 0.7767, 0.6168], ["O", 0.0793, 0.1451, 0.4248], ["O", 0.0299, 0.064, 0.6254], ["Mg", 0.8896, 0.882, 0.8059], ["O", 0.906, 0.5391, 0.4236], ["O", 0.3031, 0.1009, 0.3674], ["Hf", 0.6962, 0.0262, 0.8069], ["Mg", 0.6739, 0.5208, 0.5144], ["O", 0.8687, 0.3433, 0.3228], ["Mg", 0.4412, 0.1184, 0.6369], ["Mg", 0.3501, 0.6577, 0.3435], ["Hf", 0.2429, 0.5182, 0.8204], ["O", 0.1523, 0.8784, 0.5754], ["Mg", 0.5559, 0.6953, 0.7395], ["O", 0.5676, 0.5117, 0.5889], ["O", 0.3284, 0.9974, 0.2774], ["Hf", 0.8994, 0.0913, 0.3833], ["O", 0.3386, 0.3672, 0.4071], ["O", 0.0647, 0.2263, 0.3256], ["Mg", 0.572, 0.2049, 0.5164], ["O", 0.0275, 0.9513, 0.2948], ["O", 0.6122, 0.13, 0.3717], ["O", 0.2566, 0.6876, 0.849], ["Mg", 0.7741, 0.2029, 0.6183], ["Mg", 0.3885, 0.8226, 0.7934], ["O", 0.499, 0.7676, 0.4492], ["Mg", 0.3199, 0.6642, 0.4944], ["O", 0.5217, 0.9979, 0.8372], ["Hf", 0.5193, 0.9499, 0.416], ["O", 0.3445, 0.6267, 0.7544], ["O", 0.9466, 0.4326, 0.5945], ["O", 0.4926, 0.3258, 0.5005], ["Hf", 0.1515, 0.8965, 0.3292], ["O", 0.2573, 0.3949, 0.6146], ["O", 0.0853, 0.6983, 0.3187], ["O", 0.4821, 0.4696, 0.7217], ["O", 0.4201, 0.3236, 0.2934], ["O", 0.3443, 0.8253, 0.3766], ["O", 0.56, 0.269, 0.6874], ["O", 0.859, 0.2914, 0.6877], ["O", 0.1638, 0.326, 0.7147], ["O", 0.2554, 0.1062, 0.7016], ["O", 0.7602, 0.3222, 0.4849], ["O", 0.0183, 0.4893, 0.7512], ["O", 0.0631, 0.7326, 0.6625], ["O", 0.3535, 0.7909, 0.5555], ["Mg", 0.4846, 0.5743, 0.4275], ["Hf", 0.176, 0.9042, 0.7141], ["O", 0.4673, 0.2676, 0.8061], ["O", 0.7824, 0.0033, 0.315], ["Mg", 0.5392, 0.9399, 0.5444], ["O", 0.0626, 0.4096, 0.503], ["Mg", 0.6125, 0.7046, 0.6028], ["Mg", 0.5661, 0.4954, 0.3268], ["Hf", 0.957, 0.5199, 0.5033], ["Mg", 0.884, 0.9457, 0.6898], ["H", 0.8516, 0.6593, 0.3072], ["H", 0.1777, 0.6222, 0.2795], ["H", 0.361, 0.9699, 0.2464], ["H", 0.9408, 0.2477, 0.2029], ["H", 0.765, 0.9215, 0.8947], ["H", 0.5862, 0.5634, 0.9142], ["H", 0.0125, 0.5231, 0.9177], ["H", 0.2344, 0.9966, 0.9204]]}, "structure_after_r2scan": {"lattice_angstrom": [[10.97, 0.0, 0.0], [-5.485, 9.5, 0.0], [0.0, 0.0, 24.762]], "sites_fractional": [["W", 0.2643, 0.7257, 0.0705], ["S", 0.9318, 0.3924, 0.0081], ["S", 0.9303, 0.392, 0.1339], ["W", 0.4322, 0.06, 0.0706], ["S", 0.0979, 0.7265, 0.0074], ["S", 0.0986, 0.7262, 0.1346], ["W", 0.2652, 0.2266, 0.0707], ["S", 0.9318, 0.8929, 0.0072], ["S", 0.9305, 0.893, 0.1343], ["W", 0.4308, 0.5589, 0.0702], ["S", 0.0981, 0.226, 0.0072], ["S", 0.0987, 0.2251, 0.1336], ["W", 0.5967, 0.8918, 0.0693], ["S", 0.2638, 0.5589, 0.0069], ["S", 0.2653, 0.5595, 0.1341], ["W", 0.5982, 0.3923, 0.0701], ["S", 0.2646, 0.0598, 0.0084], ["S", 0.2656, 0.06, 0.1344], ["W", 0.7647, 0.7263, 0.0704], ["S", 0.4309, 0.3921, 0.007], ["S", 0.4322, 0.3933, 0.1339], ["W", 0.9304, 0.0591, 0.0704], ["S", 0.598, 0.725, 0.0064], ["S", 0.5973, 0.7261, 0.1333], ["W", 0.763, 0.2249, 0.0704], ["S", 0.4296, 0.8925, 0.0066], ["S", 0.4318, 0.8927, 0.1337], ["W", 0.9322, 0.56, 0.071], ["S", 0.5977, 0.2258, 0.0065], ["S", 0.5979, 0.2266, 0.134], ["W", 0.0978, 0.8926, 0.0712], ["S", 0.7668, 0.5603, 0.0074], ["S", 0.7642, 0.5592, 0.1339], ["W", 0.0986, 0.3926, 0.0709], ["S", 0.7643, 0.0593, 0.0064], ["S", 0.7609, 0.0564, 0.1329], ["O", 0.8192, 0.8667, 0.3999], ["Hf", 0.1275, 0.0415, 0.5516], ["O", 0.7065, 0.9827, 0.645], ["O", 0.7347, 0.4587, 0.8037], ["O", 0.1727, 0.5849, 0.6552], ["Mg", 0.3724, 0.0592, 0.8342], ["O", 0.1507, 0.2315, 0.5223], ["O", 0.5493, 0.8674, 0.7502], ["Mg", 0.7024, 0.3221, 0.7341], ["O", 0.3299, 0.49, 0.4931], ["Mg", 0.8359, 0.6396, 0.7574], ["O", 0.5935, 0.17, 0.2524], ["O", 0.7818, 0.5113, 0.691], ["Mg", 0.8866, 0.4045, 0.8223], ["O", 0.6299, 0.8297, 0.5433], ["Mg", 0.2331, 0.8639, 0.5041], ["Mg", 0.2207, 0.2028, 0.3347], ["Mg", 0.1188, 0.772, 0.8513], ["O", 0.7569, 0.2147, 0.7869], ["O", 0.4459, 0.0013, 0.48], ["O", 0.125, 0.667, 0.4793], ["O", 0.0297, 0.3288, 0.8216], ["O", 0.652, 0.6189, 0.4514], ["O", 0.5008, 0.6317, 0.3457], ["Mg", 0.8255, 0.6722, 0.4012], ["O", 0.7115, 0.0115, 0.4443], ["O", 0.9325, 0.7427, 0.8337], ["O", 0.2241, 0.9568, 0.8854], ["O", 0.475, 0.6828, 0.6615], ["O", 0.207, 0.0257, 0.4823], ["Mg", 0.9676, 0.0763, 0.2703], ["Mg", 0.3907, 0.2451, 0.7315], ["Hf", 0.3528, 0.3649, 0.5477], ["Mg", 0.1748, 0.1997, 0.6548], ["O", 0.8538, 0.1556, 0.5597], ["Mg", 0.5938, 0.4477, 0.6603], ["O", 0.7485, 0.6409, 0.3219], ["O", 0.2346, 0.8815, 0.7821], ["Mg", 0.0488, 0.3275, 0.5693], ["O", 0.9254, 0.9265, 0.5197], ["Hf", 0.7614, 0.3297, 0.3866], ["O", 0.3789, 0.4785, 0.8419], ["O", 0.912, 0.2618, 0.413], ["Mg", 0.756, 0.1663, 0.2739], ["O", 0.6753, 0.671, 0.7813], ["O", 0.7643, 0.9331, 0.8554], ["O", 0.3392, 0.9095, 0.6686], ["Mg", 0.6788, 0.8139, 0.4636], ["Mg", 0.5108, 0.8825, 0.6728], ["Hf", 0.959, 0.5037, 0.6677], ["Mg", 0.6966, 0.788, 0.3321], ["Mg", 0.8299, 0.1933, 0.4848], ["O", 0.5566, 0.1027, 0.5829], ["Hf", 0.8165, 0.962, 0.5787], ["Hf", 0.5389, 0.4608, 0.8117], ["O", 0.1726, 0.5075, 0.3919], ["Mg", 0.8091, 0.5829, 0.8755], ["O", 0.6149, 0.5113, 0.8905], ["Mg", 0.0917, 0.6522, 0.3972], ["O", 0.912, 0.1877, 0.2261], ["O", 0.9558, 0.8503, 0.7338], ["O", 0.3055, 0.1807, 0.5955], ["Mg", 0.0554, 0.4044, 0.3222], ["O", 0.8396, 0.5954, 0.5405], ["Hf", 0.1385, 0.3382, 0.4387], ["Hf", 0.478, 0.1768, 0.3097], ["O", 0.9385, 0.5172, 0.8881], ["O", 0.0406, 0.811, 0.4026], ["Mg", 0.3381, 0.1911, 0.4358], ["Hf", 0.9524, 0.2541, 0.7456], ["Hf", 0.2861, 0.5095, 0.6794], ["O", 0.6041, 0.3565, 0.3616], ["Mg", 0.9251, 0.7368, 0.5971], ["Mg", 0.0143, 0.9416, 0.4438], ["O", 0.8583, 0.0395, 0.7555], ["O", 0.786, 0.7856, 0.6262], ["O", 0.204, 0.554, 0.2778], ["Mg", 0.2162, 0.7627, 0.6145], ["O", 0.0497, 0.125, 0.4239], ["O", 0.0053, 0.0506, 0.6236], ["Mg", 0.8655, 0.8659, 0.8047], ["O", 0.8835, 0.5253, 0.4213], ["O", 0.3086, 0.0866, 0.3686], ["Hf", 0.6724, 0.0109, 0.8039], ["Mg", 0.6513, 0.5059, 0.5104], ["O", 0.8547, 0.3393, 0.3191], ["Mg", 0.4156, 0.1024, 0.6346], ["Mg", 0.3266, 0.6473, 0.3405], ["Hf", 0.2212, 0.5018, 0.8208], ["O", 0.1302, 0.8657, 0.5734], ["Mg", 0.5329, 0.6774, 0.7388], ["O", 0.5435, 0.4958, 0.5869], ["O", 0.3255, 0.9772, 0.2759], ["Hf", 0.8753, 0.0752, 0.3811], ["O", 0.3136, 0.3455, 0.4038], ["O", 0.0472, 0.2216, 0.3283], ["Mg", 0.5511, 0.1916, 0.5146], ["O", 0.0706, 0.9928, 0.2996], ["O", 0.6023, 0.1156, 0.3678], ["O", 0.2306, 0.6704, 0.8482], ["Mg", 0.7408, 0.1738, 0.6185], ["Mg", 0.3639, 0.8052, 0.792], ["O", 0.4727, 0.7538, 0.4443], ["Mg", 0.2965, 0.6487, 0.4921], ["O", 0.4988, 0.9819, 0.8354], ["Hf", 0.4962, 0.9392, 0.4135], ["O", 0.322, 0.6084, 0.7549], ["O", 0.9443, 0.4403, 0.5894], ["O", 0.4702, 0.3111, 0.4987], ["Hf", 0.1561, 0.8855, 0.3312], ["O", 0.2352, 0.3839, 0.6126], ["O", 0.0658, 0.685, 0.3166], ["O", 0.4622, 0.4537, 0.7223], ["O", 0.3983, 0.2996, 0.2898], ["O", 0.319, 0.8171, 0.3731], ["O", 0.538, 0.2526, 0.6852], ["O", 0.8426, 0.2797, 0.6824], ["O", 0.1415, 0.3118, 0.7133], ["O", 0.2309, 0.091, 0.6999], ["O", 0.7395, 0.3099, 0.4841], ["O", 0.9874, 0.4726, 0.7494], ["O", 0.039, 0.7204, 0.6607], ["O", 0.3303, 0.7752, 0.5536], ["Mg", 0.4582, 0.5572, 0.4241], ["Hf", 0.1534, 0.8901, 0.7126], ["O", 0.441, 0.249, 0.8051], ["O", 0.7747, 0.9904, 0.3083], ["Mg", 0.515, 0.9245, 0.5417], ["O", 0.0371, 0.3894, 0.4982], ["Mg", 0.5888, 0.6885, 0.6007], ["Mg", 0.5385, 0.4755, 0.324], ["Hf", 0.935, 0.5048, 0.5035], ["Mg", 0.8625, 0.931, 0.6877], ["H", 0.8252, 0.6384, 0.3032], ["H", 0.1581, 0.6112, 0.2748], ["H", 0.3659, 0.951, 0.2469], ["H", 0.9829, 0.2826, 0.2175], ["H", 0.7305, 0.8955, 0.8909], ["H", 0.5556, 0.5259, 0.9149], ["H", 0.9704, 0.4922, 0.9201], ["H", 0.2162, 0.9861, 0.921]]}, "definitions": "The barrier for holes is the channel's valence edge less the insulator's, and that for electrons is the insulator's conduction edge less the channel's. By our own rule, the glass's valence edge passes over one filled level for every 20 anions, which in oxides usually puts it 0.2 to 0.7 eV under the highest, and with nitrogen can put it further. Its conduction edge passes over up to as many empty levels that are spread over fewer than ten atoms.", "run_times": ["r²SCAN and HSE06 on the channel in our DFT code, 2 runs (3 to 12 atoms): 22 to 28 s each on 16 vCPUs (AMD EPYC, Intel Xeon).", "melt, quench and vibrations of the glass with PET-MAD, 6 runs (115 atoms): 2,476 to 5,601 s each on 4 vCPUs (AMD EPYC).", "r²SCAN relaxation of the glass in our DFT code, 6 runs (115 atoms): 113 to 581 s each on 16 vCPUs (AMD EPYC, Intel Xeon).", "levels of the glass in our DFT code, once with HSE06 and twice with dielectric-dependent PBE0, 6 runs (115 atoms): 352 to 670 s each on 16 vCPUs (AMD EPYC, Intel Xeon).", "melt and quench of the film with PET-MAD, 16 runs (141 atoms): 2,370 to 2,700 s each on 4 vCPUs (AMD EPYC).", "relaxation of the sheet on the film with PET-MAD and D3, 16 runs (177 atoms): 477 to 722 s each on 4 vCPUs (AMD EPYC, Intel Xeon).", "r²SCAN+rVV10 relaxation of the stack in our DFT code, 16 runs (177 atoms): 84 to 195 s each on 16 vCPUs (AMD EPYC, Intel Xeon)."]}